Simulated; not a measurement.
{"formula": "BaWO4", "space_group": "I4_1/a", "property": "effective masses", "method": {"name": "r²SCAN without spin–orbit coupling or phonons, as the bare bands' conductivity masses, averaged over each edge's carriers at 300 K", "program": "The DFT code and BoltzTraP2 26.3.1"}, "notes": ["A carrier's mass is the harmonic mean over directions.", "The distance to the next band is the least at one k-point, among the states within 0.1 eV of the edge.", "Spin–orbit coupling on its heavy atoms can change the masses markedly.", "Coordinates of k are in the reciprocal axes of the conventional cell.", "The remaining notes are on the crystal's structure and ground state.", "In a wide-gap oxide of Ti, V, Nb, Ta, Mo or W, the gap in r²SCAN is typically 0 to 15% below the measured edge of absorption, by our tests."], "caution": "Some of these results are doubtful; see the notes after them.", "structure": {"origin_choice": 2, "cell": {"a": 5.644, "c": 12.687}, "sites": [["Ba", "4a", 0, 0.25, 0.125], ["W", "4b", 0, 0.25, 0.625], ["O", "16f", 0.125, 0.0196, 0.7036]], "relaxed_in": "r²SCAN", "starting_structure": "a calculated one from the Materials Project"}, "values": {"electron_mass_mₑ": 2.6, "electron_masses_by_direction_mₑ": {"in the ab plane": 1.9, "along c": 9.1}, "electron_density_of_states_mass_mₑ": 4.5, "effective_density_of_conduction_states_at_300_K_per_cm3": 2.4e+20, "conduction_bottom_at": "zone-boundary point k = (0, 0, 1)", "distance_to_the_next_conduction_band_eV": 0.0, "hole_mass_mₑ": 4.5, "hole_masses_by_direction_mₑ": {"in the ab plane": 3.6, "along c": 9.3}, "hole_density_of_states_mass_mₑ": 9.3, "effective_density_of_valence_states_at_300_K_per_cm3": 7.1e+20, "valence_top_at": "Γ", "distance_to_the_next_valence_band_eV": 0.0}, "ground_state": {"method": "r²SCAN", "program": "dft", "energy_above_hull_meV_per_atom": 0, "magnetic_order": "none"}, "notes_on_the_results": {"notes": ["Two bands meet at the conduction bottom.", "Two bands meet at the valence top."], "on_the_method": {"known_error": "We have no test on bands as narrow as its holes', whose masses depend strongly on the functional, and whose real carriers often hop as small polarons, while in our tests the electrons' masses of 12 semiconductors were 8% off HSE06's."}}, "run_times": {"this_property": ["r²SCAN single point with band energies, 3 runs (12 atoms, 4×4×4 k-mesh): from 4 s (bands at 1 k-point) to 8 s (bands at 44 k-points) on 4 vCPUs (AMD EPYC), summing to 17 s.", "r²SCAN single point with band energies, 4 runs (12 atoms, 4×4×4 k-mesh): from 9 s (bands at 267 k-points) to 12 s (bands at 279 k-points) on 16 vCPUs (AMD EPYC), summing to 42 s.", "BoltzTraP2, band interpolation and Boltzmann transport (12 atoms, 10 bands, 571 irreducible k-points): 24 s on 4 vCPUs (Intel Xeon).", "Together these used 14 vCPU-minutes."]}}